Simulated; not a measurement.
{"formula": "Li2ZnCoF6", "space_group": "R3", "property": "Bader charges", "method": {"name": "r²SCAN+U (U = 2.3 eV on Co), with Bader's analysis of the density", "program": "our DFT code", "known_error": "In our tests on over 100 crystals, our DFT code's and VASP's mean charges of an element differed by 0.01 e in the median, and by about 0.3 e at most, in perchlorates, where our DFT code's match a calculation with all the electrons."}, "notes": ["A Bader charge is not an oxidation state: in a salt it's usually smaller, and in an alloy it also counts how the atoms share the space.", "Our own script averages the atoms' charges, and gives any maximum of the density on a bond between two like atoms of a non-metal or metalloid to those atoms.", "The remaining notes are on the crystal's structure and ground state.", "In our tests on five chlorides and bromides, the gap in r²SCAN with a U was up to 1.5 eV too narrow. We have tested no fluoride, whose gap may be several eV too narrow.", "r²SCAN+U can choose the wrong magnetic order, or give one to a crystal that really has none."], "caution": "The crystal's structure or ground state is in some doubt; see the notes after the results.", "values": {"mean_charges_e": {"Li": 0.92, "Zn": 1.51, "Co": 1.54, "F": -0.82}, "mean_basin_volumes_Å3": {"Li": 2.9, "Zn": 8.6, "Co": 9.2, "F": 13.2}}, "structure": {"cell": {"a": 5.084, "c": 13.759}, "sites": [["Li", "3a", 0, 0, 0], ["Li", "3a", 0, 0, 0.4972], ["Zn", "3a", 0, 0, 0.2065], ["Co", "3a", 0, 0, 0.706], ["F", "9b", 0.0238, 0.3624, 0.7735], ["F", "9b", 0.0229, 0.6654, 0.2737]], "relaxed_in": "r²SCAN+U (U = 2.3 eV on Co)", "starting_structure": "a calculated one from the Alexandria database"}, "ground_state": {"method": "r²SCAN+U", "program": "our DFT code", "energy_above_hull_meV_per_atom": 13, "magnetic_order": "ferromagnetic", "kind_of_order_is_decided_in_this_method": false}, "notes_on_the_results": {"notes": ["The remaining notes are on the crystal's structure and ground state.", "The magnetic order is undecided, since the lowest states are too close to rank with confidence."]}, "run_times": {"this_property": ["Our DFT code, r²SCAN+U single point with Bader charges (10 atoms, 8×8×8 k-mesh, spin-polarised): 23 s on 16 vCPUs (Intel Xeon)."]}}